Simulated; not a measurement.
{"formula": "Hf3Ru2Pt", "space_group": "P4/mmm", "property": "plasma frequency and Fermi velocity", "method": {"name": "r²SCAN", "program": "The DFT code and BoltzTraP2 26.3.1", "known_error": "In our tests on 28 metals, its plasma frequencies missed the measured ones by 13% in the median and were mostly too high, most of all in the magnets Fe and FeSn, at 1.7 and 2.6 times the measured."}, "notes": ["BoltzTraP2 interpolated the bands from 462 irreducible k-points. The sums over the Fermi surface are at 300 K, without spin–orbit coupling. The plasma frequency is Drude's, unscreened. All electrons are taken to have one mean free path λ, which isn't calculated. Correlations that make electrons heavier are left out."], "values": {"plasma_frequency_eV": 5.0, "rms_fermi_velocity_1e5_m_per_s": 5.3, "resistivity_times_mean_free_path_1e-16_ohm_m2": 11.2, "lowest_plasma_frequency_eV": 4.58, "highest_plasma_frequency_eV": 5.76, "resistivity_times_mean_free_path_along_best_axis_1e-16_ohm_m2": 8.37, "resistivity_times_mean_free_path_along_worst_axis_1e-16_ohm_m2": 13.5}, "structure": {"cell": {"a": 3.221, "c": 10.014}, "sites": [["Hf", "1a", 0, 0, 0], ["Hf", "2g", 0, 0, 0.3261], ["Ru", "2h", 0.5, 0.5, 0.1638], ["Pt", "1d", 0.5, 0.5, 0.5]], "relaxed_in": "r²SCAN", "starting_structure": "a calculated one from the Alexandria database"}, "ground_state": {"method": "r²SCAN", "program": "dft", "energy_above_hull_meV_per_atom": 103, "magnetic_order": "none"}, "notes_on_the_results": {"notes": ["The plasma frequency is 4.58 eV in the ab plane and 5.76 along c, with a root mean square of 5.00. On their own k-mesh, these sums have 0.59 states per eV and atom at the Fermi level.", "The resistivity times λ is 13.5 × 10⁻¹⁶ Ω m² in the ab plane and 8.37 along c, with a harmonic mean of 11.2."]}, "run_times": {"this_property": ["r²SCAN single point with band energies, 4 runs (6 atoms, 432 k-points): from 17 s (bands at 84 k-points) to 57 s (bands at 320 k-points) on 4 vCPUs, summing to 2.2 min.", "r²SCAN single point with band energies (6 atoms, 432 k-points, bands at 462 k-points): 9 s on 16 vCPUs (AMD EPYC).", "BoltzTraP2, band interpolation and Boltzmann transport, 3 runs (6 atoms, 7 bands): from 8 s (84 irreducible k-points) to 9 s (462 irreducible k-points) on 4 vCPUs (AMD EPYC), summing to 25 s.", "Together these used 13 vCPU-minutes."]}}